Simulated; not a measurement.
{"formula": "CoPt12Sn3", "space_group": "P4/mmm", "property": "Mössbauer parameters", "of": {"nucleus": "119Sn"}, "method": {"name": "r²SCAN", "program": "dft", "known_error": "In our tests its isomer shifts missed 27 measured ones by 0.12 mm/s on average, and its splittings were typically a quarter off, and too large for tin(II)."}, "notes": ["The parameters are for atoms at rest. Velocities are for the γ ray of 23.87 keV. The splitting has the sign of eQVzz, for the excited level's tabulated quadrupole moment Q of −132 mb (Stone, IAEA, INDC(NDS)-0833, 2021). A site's number counts its element's sites in the structure's order.", "The hyperfine field rests on the calculated magnetic order, leaves out its orbital and dipolar parts, and isn't given as a value. At Sb in Pd₂MnSb it was 15% too large (Phys. Rev. C 13, OSTI 7362589).", "The isomer shift is against CaSnO₃ or SnO₂, from the density at the nucleus by a straight line that is fitted to the measured shifts of 27 sites. How well it ranks similar crystals hasn't been tested.", "Spin–orbit coupling is left out, which can move the gradients at and beside Pt and Sn. In our tests it moved some heavy elements' by next to nothing, and Bi's in Bi₂Se₃ by over half.", "The gradients are those of the magnetic state, whose order, uneven filling of the orbitals or slight distortion can give a site a gradient or an asymmetry that the structure's symmetry forbids.", "The remaining notes are on the crystal's structure and ground state.", "r²SCAN puts the magnetic metals Cr, Fe and Co too low in energy beside many of their compounds, so one that has been made can seem unstable, most of all where that element is among its competing phases.", "r²SCAN can give a metal moments that are too large, or that the real one lacks, and can choose the wrong order."], "caution": "The crystal's structure or ground state is in some doubt; see the notes after the results.", "values": {"sites": {"Sn1": {"isomer_shift_mm_per_s": 1.4, "quadrupole_splitting_mm_per_s": -0.08, "Vzz_1e21_V_per_m2": 0.99, "asymmetry": 0, "Vzz_axis": "along c", "contact_hyperfine_field_T": null}, "Sn2": {"isomer_shift_mm_per_s": 1.43, "quadrupole_splitting_mm_per_s": -0.07, "Vzz_1e21_V_per_m2": 0.81, "asymmetry": 0, "Vzz_axis": "along c", "contact_hyperfine_field_T": null}}, "mean_isomer_shift_mm_per_s": 1.42}, "structure": {"cell": {"a": 3.987, "c": 15.975}, "sites": [["Co", "1a", 0, 0, 0], ["Pt", "1c", 0.5, 0.5, 0], ["Pt", "1d", 0.5, 0.5, 0.5], ["Pt", "2h", 0.5, 0.5, 0.2463], ["Pt", "4i", 0, 0.5, 0.117], ["Pt", "4i", 0, 0.5, 0.3727], ["Sn", "1b", 0, 0, 0.5], ["Sn", "2g", 0, 0, 0.2427]], "relaxed_in": "r²SCAN", "starting_structure": "a calculated one from the Alexandria database"}, "ground_state": {"method": "r²SCAN", "program": "dft", "energy_above_hull_meV_per_atom": 11, "magnetic_order": "antiferromagnetic", "kind_of_order_is_decided_in_this_method": false}, "notes_on_the_results": {"notes": ["At Sn1 the calculation gives a contact hyperfine field of zero.", "At Sn2 the calculation gives a contact hyperfine field of size 16.3 T.", "By Löwdin's projections, Sn1's valence shell holds 1.44 s and 2.57 p electrons, of which the p orbital along the axis of Vzz holds 0.85 electrons, and the two across it 0.86 each on average; Sn2's valence shell holds 1.45 s and 2.60 p electrons, of which the p orbital along the axis of Vzz holds 0.87 electrons, and the two across it 0.87 each on average. These counts move charge from anions to cations, so they compare only between sites with like neighbours, and to about 0.03 electron. In our tests an imbalance of under 0.2 electron followed the gradient poorly. In a few test crystals an s electron was worth about +3.6 mm/s of shift, and a p electron −0.4.", "The remaining notes are on the crystal's structure and ground state.", "The magnetic order is undecided, since the lowest states are too close to rank with confidence."]}, "run_times": {"this_property": ["r²SCAN single point with electric field gradients, 2 runs (32 atoms, spin-polarised): 74 s (128 k-points) and 83 s (196 k-points) on 16 vCPUs (Intel Xeon).", "r²SCAN single point (32 atoms, 576 k-points, spin-polarised): 5.5 min on 16 vCPUs (Intel Xeon).", "Together these used 2.2 vCPU-hours."]}}